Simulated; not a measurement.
{"formula": "BaSr3Co4O12", "space_group": "P1", "property": "a calculation that gave no result", "of": {"calculation": "a slab", "settings": {"faces": 3, "most_electrons": 3000, "hybrid_electrons": 1650, "states": true, "thickness": 12, "hybrid": true}, "face": "(0 1 0)", "cut": "2 of 2"}, "method": {"name": "a slab, for the crystal as relaxed in r²SCAN+U (U = 2.3 eV on Co)", "program": "dft"}, "notes": ["The remaining notes are on the crystal's structure and ground state.", "In our tests on oxides, the gap in r²SCAN with a U missed measured ones by 0.5 eV on average, and was about as often too wide as too narrow.", "r²SCAN+U can choose the wrong magnetic order, or give one to a crystal that really has none.", "With a U, an order of the d orbitals can distort a crystal far more than it really does."], "caution": "Some of these results are doubtful; see the notes after them.", "structure": {"cell": {"a": 4.857, "b": 5.493, "c": 9.395, "alpha": 90.08, "beta": 90.67, "gamma": 90.04}, "sites": [["Ba", "1a", 0, 0, 0], ["Sr", "1a", 0.012, 0.5001, 0.5017], ["Sr", "1a", 0.5037, 0.4987, 0.1692], ["Sr", "1a", 0.5166, 0.9993, 0.6674], ["Co", "1a", 0.1764, 0.4996, 0.8305], ["Co", "1a", 0.3529, 0.9996, 0.3406], ["Co", "1a", 0.6764, 0.4997, 0.8301], ["Co", "1a", 0.8534, 0.9999, 0.3404], ["O", "1a", 0.0954, 0.2273, 0.2662], ["O", "1a", 0.1058, 0.7722, 0.2661], ["O", "1a", 0.1191, 0, 0.4922], ["O", "1a", 0.4083, 0.4997, 0.6797], ["O", "1a", 0.4327, 0.7234, 0.908], ["O", "1a", 0.4354, 0.2757, 0.9077], ["O", "1a", 0.5892, 0.0004, 0.1886], ["O", "1a", 0.6084, 0.2252, 0.4153], ["O", "1a", 0.6175, 0.7742, 0.4149], ["O", "1a", 0.9144, 0.7223, 0.752], ["O", "1a", 0.9173, 0.2769, 0.7519], ["O", "1a", 0.9367, 0.5, 0.9827]], "relaxed_in": "r²SCAN+U (U = 2.3 eV on Co)", "starting_structure": "a calculated one from the Alexandria database"}, "ground_state": {"method": "r²SCAN+U", "program": "dft", "energy_above_hull_meV_per_atom": 8, "magnetic_order": "antiferromagnetic", "kind_of_order_is_decided_in_this_method": false}, "notes_on_the_results": {"notes": ["Those differ slightly, which adds to the error of any difference between the runs, and can by itself fail a check.", "The slab of (0 1 0) gave no values. A run needed more time or memory than it was given.", "The remaining notes are on the crystal's structure and ground state.", "The crystal's structure is within 0.1 Å of space group Pm.", "The crystal's relaxation began in space group Pm with 20 atoms in the primitive cell, and didn't keep that symmetry.", "The magnetic order is undecided, since the lowest states are too close to rank with confidence."]}, "run_times": {"this_calculation": ["The learned potential PET-OMat, first guess at the structure, which DFT may not use (40 atoms): 12 s on 4 vCPUs (Intel Xeon).", "The learned potential PET-OMat, screening and relaxations of candidate slabs, 5 runs: from 76 s (at most 96 atoms, 1 face) to 6.2 min (at most 200 atoms, 8 faces) on 16 vCPUs, summing to 16 min.", "r²SCAN+U single point, 13 runs (spin-polarised): from 36 s (40 atoms, 30 k-points) to 5.0 min (120 atoms, 10 k-points, cell with vacuum) on 16 vCPUs, summing to 33 min.", "r²SCAN+U relaxation in a fixed cell, 6 runs (spin-polarised): from 1.7 min (40 atoms, 30 k-points, 6 steps) to 11 min (120 atoms, 8 k-points, cell with vacuum, 7 steps) on 16 vCPUs (AMD EPYC), summing to 32 min.", "r²SCAN+U single point with band energies, 3 runs (spin-polarised): from 26 s (40 atoms, 20 k-points, bands at 1 k-point) to 9.8 min (120 atoms, 10 k-points, bands at 22 k-points, cell with vacuum) on 16 vCPUs (AMD EPYC), summing to 19 min.", "HSE06 single point with band energies (40 atoms, 20 k-points, bands at 5 k-points, spin-polarised): 2.2 min on 32 vCPUs (AMD EPYC).", "HSE06 single point, with its SCF unconverged, 4 runs (80 atoms, 6 k-points, spin-polarised, cell with vacuum): 22 to 31 min each on 32 vCPUs (Intel Xeon), summing to 1.7 h.", "r²SCAN+U single point, with its SCF unconverged, 5 runs (120 atoms, spin-polarised, cell with vacuum): from 60 min (10 k-points) to 6.9 h (36 k-points) on 32 vCPUs, summing to 14 h.", "r²SCAN+U single point, out of memory, 2 runs (120 atoms, spin-polarised, cell with vacuum): 18 s (10 k-points) and 43 s (36 k-points) on 32 vCPUs (Intel Xeon).", "r²SCAN+U single point (120 atoms, 10 k-points, spin-polarised, cell with vacuum): 4.4 h on 32 vCPUs (Intel Xeon).", "Together these used 661 vCPU-hours."]}}